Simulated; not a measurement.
{"formula": "CuZnSi2O6", "space_group": "C2/c", "property": "electric field gradients and quadrupole couplings", "method": {"name": "r²SCAN+U (U = 3 eV on Cu)", "program": "dft", "known_error": "In our tests on 74 crystals, none a known magnet or with a U, 83 quadrupole couplings lay typically 10% from the measured ones, but small ones can be far off, and in four salts with nearly degenerate d orbitals Fe's Mössbauer splittings were mostly 1.6 to 3 times too large."}, "notes": ["The gradients are for atoms at rest. Vzz is the tensor's principal value of largest size. A coupling is the size of eQVzz/h, for the isotope's tabulated quadrupole moment Q (Stone, IAEA, INDC(NDS)-0833, 2021). A site's number counts its element's sites in the structure's order.", "The gradients are those of the magnetic state, whose order, uneven filling of the orbitals or slight distortion can give a site a gradient or an asymmetry that the structure's symmetry forbids. Where it makes a site's atoms differ, the largest is given. An NQR line leaves out the hyperfine field of that order, which would split it.", "The remaining notes are on the crystal's structure and ground state.", "In our tests on ten oxides and oxychlorides of divalent Cu, the gap in r²SCAN with a U missed measured ones by 0.4 eV on average, and was from 1.0 too narrow to 0.4 too wide.", "r²SCAN+U can choose the wrong magnetic order, or give one to a crystal that really has none."], "caution": "The crystal's structure or ground state is in some doubt; see the notes after the results.", "values": {"sites": {"Cu": {"Vzz_1e21_V_per_m2": 21.6, "asymmetry": 0.03, "Vzz_axis": "towards a neighbouring O", "isotope": "63Cu", "quadrupole_coupling_size_MHz": 115, "highest_NQR_line_MHz": 57.4}, "Zn": {"Vzz_1e21_V_per_m2": -10.6, "asymmetry": 0.32, "isotope": "67Zn", "quadrupole_coupling_size_MHz": 31.2, "highest_NQR_line_MHz": 9.19}, "Si": {"Vzz_1e21_V_per_m2": -2.28, "asymmetry": 0.26}, "O1": {"Vzz_1e21_V_per_m2": 4.78, "asymmetry": 0.66, "isotope": "17O", "quadrupole_coupling_size_MHz": 2.96, "highest_NQR_line_MHz": 0.829}, "O2": {"Vzz_1e21_V_per_m2": -6.49, "asymmetry": 0.75, "isotope": "17O", "quadrupole_coupling_size_MHz": 4.02, "highest_NQR_line_MHz": 1.11}, "O3": {"Vzz_1e21_V_per_m2": 8.63, "asymmetry": 0.27, "isotope": "17O", "quadrupole_coupling_size_MHz": 5.34, "highest_NQR_line_MHz": 1.58}}}, "structure": {"cell": {"a": 9.839, "b": 9.277, "c": 5.236, "beta": 112.2}, "sites": [["Cu", "4e", 0, 0.103, 0.25], ["Zn", "4e", 0, 0.7631, 0.25], ["Si", "8f", 0.1992, 0.4141, 0.2417], ["O", "8f", 0.1208, 0.0899, 0.634], ["O", "8f", 0.1229, 0.2615, 0.1273], ["O", "8f", 0.148, 0.4714, 0.4854]], "relaxed_in": "r²SCAN+U (U = 3 eV on Cu)", "starting_structure": "a calculated one from the Materials Project"}, "ground_state": {"method": "r²SCAN+U", "program": "dft", "energy_above_hull_meV_per_atom": 39, "magnetic_order": "antiferromagnetic"}, "notes_on_the_results": {"notes": ["By Löwdin's projections, Cu's d orbitals hold 9.22 electrons, and dxy + dx²−y² − (dxz + dyz)/2 − dz² is +0.75, with z along the axis of Vzz. These counts move charge from anions to cations, so they compare only between sites with like neighbours, and to about 0.03 electron. A positive imbalance makes Vzz more positive, but uneven p orbitals, which aren't counted, often outweigh it.", "The remaining notes are on the crystal's structure and ground state.", "The electrons with a U may settle in several states, and this is the lowest that a search found in this cell."]}, "run_times": {"this_property": ["r²SCAN+U single point with electric field gradients (20 atoms, 175 k-points, spin-polarised): 54 s on 16 vCPUs (Intel Xeon).", "r²SCAN+U single point (20 atoms, 175 k-points, spin-polarised): 54 s on 16 vCPUs (AMD EPYC).", "Together these used 29 vCPU-minutes."]}}